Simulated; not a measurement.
{"series": "Permittivity and gap: rutile TiO₂ with 2 Al for Ti and 1 O vacancy in 8 formula units, in the lowest arrangement found, as a (110) film strained 50% of the way to the lattice of an electrode", "what_changes": "the electrode", "about": "These values are gathered from the members' own records, and the series may have further members that aren't given here. A pair of members is compared in the methods that have both. The methods disagree on it if two put it in opposite orders, each by more than any stated margin, and it's otherwise too close to tell if one is within that margin. Signs are counted likewise. A percentage is null where the mean size is within the margin. Agreement between methods doesn't show that they're right.", "quantities": [{"quantity": "1000 over the static permittivity normal to the film", "methods_and_checks": ["DFT in VASP at 0 K, in small ordered cells, from structures that the learned potential PET-MAD proposed. Each functional has its own relaxations. A ferroelectric cell's permittivity is that of one frozen domain. So a dopant or strain that makes it more polar can lower it here, and yet raise it at room temperature, by bringing the Curie point nearer. No such permittivity has a check against measurements. Of the checks against measurements that bear on such cells, r²SCAN+rVV10 passed 1 and missed 4, as the members' records say. It missed the check of changes with doping and alloying. A doped cell is one arrangement in one shape of cell, either of which can decide the sign of a change. Undoped rutile TiO₂ is much too soft here. Its permittivity in r²SCAN+rVV10 is about 270 along a and 440 along c, against a measured 90 and 167 at room temperature, and 115 and 251 at 4 K (Samara and Peercy). So it probably turns polar too readily with strain or dopants. In PBEsol even the stress-free crystal distorts, by its vibration at (½, ½, ¼), which the real one doesn't."], "members": [{"member": "IrO₂", "note": "As the cell repeats, its added Al atoms form endless sheets of sites under 4.7 Å apart. By formal charges, its ions' shifts give a polarisation in µC/cm² of 14.9 in r²SCAN+rVV10, 16.6 in PBEsol and 14.3 in the LDA. Since the film keeps the shear of its dopants' order, lengths in its plane differ by up to 1.5% in r²SCAN+rVV10 from those of an unsheared film on that electrode, whose permittivity could differ by tens of percent. Its own record lists a doubt.", "r²SCAN+rVV10": 30.6, "LDA": 28.3}, {"member": "MoO₂", "note": "As the cell repeats, its added Al atoms form endless sheets of sites under 4.7 Å apart. By formal charges, its ions' shifts give a polarisation in µC/cm² of 9.1 in r²SCAN+rVV10, 10.7 in PBEsol and 7.6 in the LDA. Since the film keeps the shear of its dopants' order, lengths in its plane differ by up to 1.5% in r²SCAN+rVV10 from those of an unsheared film on that electrode, whose permittivity could differ by tens of percent. Its own record lists a doubt.", "r²SCAN+rVV10": 26.0, "LDA": 19.3}, {"member": "RuO₂", "note": "As the cell repeats, its added Al atoms form endless sheets of sites under 4.7 Å apart. By formal charges, its ions' shifts give a polarisation in µC/cm² of 13.7 in r²SCAN+rVV10, 15.1 in PBEsol and 12.9 in the LDA. Since the film keeps the shear of its dopants' order, lengths in its plane differ by up to 1.5% in r²SCAN+rVV10 from those of an unsheared film on that electrode, whose permittivity could differ by tens of percent. Its own record lists a doubt.", "r²SCAN+rVV10": 31.6, "LDA": 29.3}, {"member": "SnO₂", "note": "As the cell repeats, its added Al atoms form endless sheets of sites under 4.7 Å apart. By formal charges, its ions' shifts give a polarisation in µC/cm² of 20.3 in r²SCAN+rVV10, 23.9 in PBEsol and 22.2 in the LDA. Since the film keeps the shear of its dopants' order, lengths in its plane differ by up to 1.5% in r²SCAN+rVV10 from those of an unsheared film on that electrode, whose permittivity could differ by tens of percent. Its own record lists a doubt.", "r²SCAN+rVV10": 20.2, "LDA": 14.5}], "agreement": {"margin": 0.4, "all methods": {"on_each_member's_sign": {"agree": 4, "disagree": 0}, "on_each_pair's_order": {"agree": 6, "disagree": 0}}, "LDA against r²SCAN+rVV10": {"on_each_member's_sign": {"agree": 4, "disagree": 0}, "on_each_pair's_order": {"agree": 6, "disagree": 0}, "mean_difference": -4.25, "mean_absolute_difference_as_percent_of_the_mean_size": 15.7, "mean_absolute_difference_in_changes_between_members_as_percent_of_their_mean_size": 42.8}}}, {"quantity": "1000 over the mean static permittivity", "methods_and_checks": ["DFT in VASP at 0 K, in small ordered cells, from structures that the learned potential PET-MAD proposed. Each functional has its own relaxations. A ferroelectric cell's permittivity is that of one frozen domain. So a dopant or strain that makes it more polar can lower it here, and yet raise it at room temperature, by bringing the Curie point nearer. No such permittivity has a check against measurements. Of the checks against measurements that bear on such cells, r²SCAN+rVV10 passed 1 and missed 4, as the members' records say. It missed the check of changes with doping and alloying. A doped cell is one arrangement in one shape of cell, either of which can decide the sign of a change. Undoped rutile TiO₂ is much too soft here. Its permittivity in r²SCAN+rVV10 is about 270 along a and 440 along c, against a measured 90 and 167 at room temperature, and 115 and 251 at 4 K (Samara and Peercy). So it probably turns polar too readily with strain or dopants. In PBEsol even the stress-free crystal distorts, by its vibration at (½, ½, ¼), which the real one doesn't."], "members": [{"member": "IrO₂", "note": "As the cell repeats, its added Al atoms form endless sheets of sites under 4.7 Å apart. By formal charges, its ions' shifts give a polarisation in µC/cm² of 14.9 in r²SCAN+rVV10, 16.6 in PBEsol and 14.3 in the LDA. Since the film keeps the shear of its dopants' order, lengths in its plane differ by up to 1.5% in r²SCAN+rVV10 from those of an unsheared film on that electrode, whose permittivity could differ by tens of percent. Its own record lists a doubt.", "r²SCAN+rVV10": 19.7, "LDA": 18.3}, {"member": "MoO₂", "note": "As the cell repeats, its added Al atoms form endless sheets of sites under 4.7 Å apart. By formal charges, its ions' shifts give a polarisation in µC/cm² of 9.1 in r²SCAN+rVV10, 10.7 in PBEsol and 7.6 in the LDA. Since the film keeps the shear of its dopants' order, lengths in its plane differ by up to 1.5% in r²SCAN+rVV10 from those of an unsheared film on that electrode, whose permittivity could differ by tens of percent. Its own record lists a doubt.", "r²SCAN+rVV10": 16.5, "LDA": 15.2}, {"member": "RuO₂", "note": "As the cell repeats, its added Al atoms form endless sheets of sites under 4.7 Å apart. By formal charges, its ions' shifts give a polarisation in µC/cm² of 13.7 in r²SCAN+rVV10, 15.1 in PBEsol and 12.9 in the LDA. Since the film keeps the shear of its dopants' order, lengths in its plane differ by up to 1.5% in r²SCAN+rVV10 from those of an unsheared film on that electrode, whose permittivity could differ by tens of percent. Its own record lists a doubt.", "r²SCAN+rVV10": 19.7, "LDA": 19.1}, {"member": "SnO₂", "note": "As the cell repeats, its added Al atoms form endless sheets of sites under 4.7 Å apart. By formal charges, its ions' shifts give a polarisation in µC/cm² of 20.3 in r²SCAN+rVV10, 23.9 in PBEsol and 22.2 in the LDA. Since the film keeps the shear of its dopants' order, lengths in its plane differ by up to 1.5% in r²SCAN+rVV10 from those of an unsheared film on that electrode, whose permittivity could differ by tens of percent. Its own record lists a doubt.", "LDA": 14.2}]}, {"quantity": "the permittivity between fields of ±1 MV/cm normal to the film", "methods_and_checks": ["DFT in VASP at 0 K, in small ordered cells, from structures that the learned potential PET-MAD proposed. Each functional has its own relaxations. Of the checks against measurements that bear on such cells, r²SCAN+rVV10 passed none and missed 1, as the members' records say. A doped cell is one arrangement in one shape of cell, either of which can decide the sign of a change."], "members": [{"member": "IrO₂", "note": "As the cell repeats, its added Al atoms form endless sheets of sites under 4.7 Å apart. Since the film keeps the shear of its dopants' order, lengths in its plane differ by up to 1.5% in r²SCAN+rVV10 from those of an unsheared film on that electrode, whose permittivity could differ by tens of percent. Its own record lists a doubt.", "r²SCAN+rVV10": 33.1, "LDA": 35.8}, {"member": "MoO₂", "note": "As the cell repeats, its added Al atoms form endless sheets of sites under 4.7 Å apart. Since the film keeps the shear of its dopants' order, lengths in its plane differ by up to 1.5% in r²SCAN+rVV10 from those of an unsheared film on that electrode, whose permittivity could differ by tens of percent. Its own record lists a doubt.", "r²SCAN+rVV10": 42.2, "LDA": 132.0}, {"member": "RuO₂", "note": "As the cell repeats, its added Al atoms form endless sheets of sites under 4.7 Å apart. Since the film keeps the shear of its dopants' order, lengths in its plane differ by up to 1.5% in r²SCAN+rVV10 from those of an unsheared film on that electrode, whose permittivity could differ by tens of percent. Its own record lists a doubt.", "r²SCAN+rVV10": 32.0, "LDA": 34.6}, {"member": "SnO₂", "note": "As the cell repeats, its added Al atoms form endless sheets of sites under 4.7 Å apart. Since the film keeps the shear of its dopants' order, lengths in its plane differ by up to 1.5% in r²SCAN+rVV10 from those of an unsheared film on that electrode, whose permittivity could differ by tens of percent. Its own record lists a doubt.", "r²SCAN+rVV10": 118.0, "LDA": 105.0}], "agreement": {"margin": 3.1, "all methods": {"on_each_member's_sign": {"agree": 4, "disagree": 0}, "on_each_pair's_order": {"agree": 4, "disagree": 1, "too_close_to_tell": 1}}, "LDA against r²SCAN+rVV10": {"on_each_member's_sign": {"agree": 4, "disagree": 0}, "on_each_pair's_order": {"agree": 4, "disagree": 1, "too_close_to_tell": 1}, "mean_difference": 20.5, "mean_absolute_difference_as_percent_of_the_mean_size": 48.0, "mean_absolute_difference_in_changes_between_members_as_percent_of_their_mean_size": 115.5}}}, {"quantity": "the gap, in eV", "methods_and_checks": ["DFT in VASP at 0 K, in small ordered cells, from structures that the learned potential PET-MAD proposed. Each functional has its own relaxations, but for the hybrids and any G₀W₀, which are on the r²SCAN+rVV10 structures. Of the checks against measurements that bear on such cells, HSE06 passed 1 and missed none, as the members' records say. A doped cell is one arrangement in one shape of cell, either of which can decide the sign of a change."], "members": [{"member": "IrO₂", "note": "As the cell repeats, its added Al atoms form endless sheets of sites under 4.7 Å apart. Since the film keeps the shear of its dopants' order, lengths in its plane differ by up to 1.5% in r²SCAN+rVV10 from those of an unsheared film on that electrode, whose permittivity could differ by tens of percent. Its own record lists a doubt.", "r²SCAN+rVV10": 2.56, "LDA": 2.17, "HSE06": 3.83, "dielectric-dependent hybrid": 3.79}, {"member": "MoO₂", "note": "As the cell repeats, its added Al atoms form endless sheets of sites under 4.7 Å apart. Since the film keeps the shear of its dopants' order, lengths in its plane differ by up to 1.5% in r²SCAN+rVV10 from those of an unsheared film on that electrode, whose permittivity could differ by tens of percent. Its own record lists a doubt.", "r²SCAN+rVV10": 2.56, "LDA": 2.12, "HSE06": 3.77, "dielectric-dependent hybrid": 3.75}, {"member": "RuO₂", "note": "As the cell repeats, its added Al atoms form endless sheets of sites under 4.7 Å apart. Since the film keeps the shear of its dopants' order, lengths in its plane differ by up to 1.5% in r²SCAN+rVV10 from those of an unsheared film on that electrode, whose permittivity could differ by tens of percent. Its own record lists a doubt.", "r²SCAN+rVV10": 2.58, "LDA": 2.17, "HSE06": 3.85, "dielectric-dependent hybrid": 3.82}, {"member": "SnO₂", "note": "As the cell repeats, its added Al atoms form endless sheets of sites under 4.7 Å apart. Since the film keeps the shear of its dopants' order, lengths in its plane differ by up to 1.5% in r²SCAN+rVV10 from those of an unsheared film on that electrode, whose permittivity could differ by tens of percent. Its own record lists a doubt.", "r²SCAN+rVV10": 2.59, "LDA": 2.22, "HSE06": 3.81, "dielectric-dependent hybrid": 3.8}], "agreement": {"margin": 0.02, "all methods": {"on_each_member's_sign": {"agree": 4, "disagree": 0}, "on_each_pair's_order": {"agree": 1, "disagree": 1, "too_close_to_tell": 4}}, "LDA against r²SCAN+rVV10": {"on_each_member's_sign": {"agree": 4, "disagree": 0}, "on_each_pair's_order": {"agree": 2, "disagree": 0, "too_close_to_tell": 4}, "mean_difference": -0.402, "mean_absolute_difference_as_percent_of_the_mean_size": 15.6, "mean_absolute_difference_in_changes_between_members_as_percent_of_their_mean_size": null}, "HSE06 against r²SCAN+rVV10": {"on_each_member's_sign": {"agree": 4, "disagree": 0}, "on_each_pair's_order": {"agree": 1, "disagree": 0, "too_close_to_tell": 5}, "mean_difference": 1.24, "mean_absolute_difference_as_percent_of_the_mean_size": 48.3, "mean_absolute_difference_in_changes_between_members_as_percent_of_their_mean_size": null}, "dielectric-dependent hybrid against r²SCAN+rVV10": {"on_each_member's_sign": {"agree": 4, "disagree": 0}, "on_each_pair's_order": {"agree": 1, "disagree": 0, "too_close_to_tell": 5}, "mean_difference": 1.22, "mean_absolute_difference_as_percent_of_the_mean_size": 47.3, "mean_absolute_difference_in_changes_between_members_as_percent_of_their_mean_size": null}}}]}